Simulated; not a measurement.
{"formula": "Cs2Ga3(As3O10)(AsO4)2", "space_group": "C2/c", "property": "band gap", "method": {"name": "HSE06, without phonons or spin–orbit coupling, but for the values that name the coupling", "program": "dft", "known_error": "In our tests on crystals other than halides to which it gave 4 to 6 eV, HSE06 missed 14 measured band gaps by 0.4 eV on average, nearly always too narrow, and 28 edges of absorption by as much, either way."}, "notes": ["Coordinates of k are in the reciprocal axes of the conventional cell."], "values": {"band_gap_eV": 4.76, "gap_type": "indirect", "valence_top_at": "zone-boundary point k = (0.5, 0.5, 0)", "conduction_bottom_at": "Γ", "least_direct_gap_eV": 4.82, "least_direct_gap_at": "Γ", "band_gap_with_spin_orbit_eV": 4.76}, "structure": {"cell": {"a": 27.188, "b": 5.093, "c": 12.516, "beta": 94.19}, "sites": [["Cs", "8f", 0.1284, 0.0499, 0.3455], ["Ga", "4a", 0, 0, 0], ["Ga", "8f", 0.1987, 0.4323, 0.6143], ["As", "4e", 0, 0.7515, 0.25], ["As", "8f", 0.0693, 0.4978, 0.0847], ["As", "8f", 0.2291, 0.431, 0.8731], ["O", "8f", 0.0218, 0.0788, 0.8552], ["O", "8f", 0.0396, 0.3146, 0.4915], ["O", "8f", 0.0469, 0.4535, 0.715], ["O", "8f", 0.0613, 0.1774, 0.0627], ["O", "8f", 0.1271, 0.408, 0.6095], ["O", "8f", 0.1892, 0.4818, 0.4643], ["O", "8f", 0.1937, 0.4904, 0.2613], ["O", "8f", 0.2148, 0.0739, 0.6186], ["O", "8f", 0.2382, 0.1044, 0.8826]], "relaxed_in": "r²SCAN", "starting_structure": "a calculated one from the Materials Project"}, "ground_state": {"method": "r²SCAN", "program": "dft", "energy_above_hull_meV_per_atom": 0, "band_gap_eV": 3.52, "magnetic_order": "none"}, "notes_on_the_results": {"notes": ["Spin–orbit coupling doesn't change the gap in r²SCAN on this structure, and so is taken not to change HSE06's."]}, "run_times": {"this_property": ["HSE06 single point with band energies (56 atoms, 10 k-points, bands at 4 k-points): 70 s on 32 vCPUs (Intel Xeon).", "r²SCAN+SOC single point with band energies (56 atoms, 15 k-points, with a search for the band edges over many further k-points): 89 s on 16 vCPUs (Intel Xeon).", "Together these used 61 vCPU-minutes.", "Of these, the runs added for a study of the band edges with spin–orbit coupling (methods run: r²SCAN+SOC) used 24 vCPU-minutes.", "A calculation may also rest on runs that weren't added for it."]}}